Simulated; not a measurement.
{"property": "formation energy and charge levels of a defect in a 2D semiconductor or insulator", "host": "monolayer MoSe₂ (2H)", "formula": "MoSe2", "defect": "an adatom of H", "symbol": "H_ad", "series": ["Adatoms on monolayer MoSe₂, with what is put in changing", "Monolayers with H as an adatom, with the host changing"], "method": "Plane-wave PAW DFT in our DFT code, on a free-standing monolayer that repeats only in its plane, with no symmetry and no vibrations. r²SCAN+rVV10 made 95 rough relaxations in a cell of 48 sites at one k-point, from different sites, remade bonds, random moves and net spins, and from the lowest neutral shapes among 120 relaxations in the learned potential PET-MAD and in another. r²SCAN+rVV10 relaxed the lowest few at each charge in the main cell of 108 sites at Γ, and HSE06, which has no dispersion here, relaxed the lowest few of those, and each charge's shape at the next. r²SCAN+rVV10 also tried HSE06's lowest. rev-vdW-DF2 relaxed only r²SCAN+rVV10's lowest, or failing that HSE06's. Each of these three functionals has its own lattice, which is held. Forces were brought under 0.025 eV/Å. The charges from −2 to +2 were tried. The screened hybrid is a single point on HSE06's structure. It is r²SCAN with a share of exact exchange that follows the sheet's calculated screening, from 6% at short range to 100% at long range. Spin–orbit coupling is only in the values that name it, which are single points with any moment along the normal. Each listed charge's lowest state in the main cell was tested by our DFT code's search for lower electronic states. A charged cell is corrected to a lone defect by our own form of the dielectric-slab correction (after Komsa and others, Phys. Rev. X 4, 031044), with r²SCAN+rVV10's static polarisabilities and the far atoms' potentials.", "lab_check_and_known_error": "This kind missed its lab check for levels, sites and ionisation energies, and passed it for the type of doping. The levels were measured by tunnelling in Mo and W dichalcogenides on substrates, while these sheets are free, and are themselves uncertain by 0.1 to 0.35 eV. With spin–orbit shifts added, HSE06's one-electron levels missed 21 measured depths by 0.30 eV on average (14% of the gap, against a mark of 10%), mostly by being shallower, and ordered 87% of clearly different pairs rightly. Its charge transition levels missed 12 by 0.29 eV (15%), the screened hybrid's by 0.27 (14%), and both ordered only 55% rightly. HSE06 had the measured type of doping in 24 of 26 cases, and the site, shape or spin in 10 of 14, some of them measured on thicker crystals, and two hosts' ionisation energies missed by 3% on average. Before doubtful measurements were set aside those were 25 of 29, 10 of 15 and, for three hosts, 6%. No formation energy was checked against a measurement. In r²SCAN+rVV10, and mostly in Mo and W dichalcogenides, a cell about twice as large moved formation energies and levels by 0.02 eV on average (under 1% of the mean energy or gap), though a shallow carrier's can move by 0.2. In that functional VASP repeated 49 formation energies to 0.02 eV on average (0.7% of their mean size), and 99 levels to under 0.01 eV (0.3% of the gap). In 59 cases from across this kind, a search with three times the starts found an HSE06 state that was over 0.1 eV lower (4% of a typical gap) at 10 of 195 charges, by up to 0.85 eV, though at none in a Mo or W dichalcogenide.", "definitions": "A defect counts as named while its guests stay near their sites and no other atom leaves its own by most of a bond. Other defects of the same atoms, such as swaps, weren't searched in full. Charge transition levels are thermodynamic, between the lowest shapes and spins found at each charge, and include the weakly screened energy of charging a sheet in vacuum. Of the band gaps, only the screened hybrid's and G₀W₀'s have that energy too, so a level just beyond another method's edge (a negative depth) can be inside a free sheet's gap. The screened hybrid's depths can be a few tenths of an eV too large, as its gap is mostly wider than G₀W₀'s and lacks spin–orbit coupling. A substrate or a dielectric would narrow the gap, and make donors and acceptors shallower. A carrier spreads over the cell if its mean weight on the outer half of the atoms is over 60% of that on all. A charge that is only such a carrier isn't counted, and a method that doesn't hold a charge has no value for its levels. A defect that is positive at mid-gap acts as a donor, and one that is negative as an acceptor, while a neutral one may still be a deep trap. There two charges are given where a level lies within 0.1 eV, and a neutral defect's spread carrier counts as given up. The screening length is 2π times the in-plane polarisability. One-electron levels are Kohn–Sham eigenvalues above that method's valence band, aligned by the far atoms with no charge correction. They're among the ten bands on either side of the last filled one, less those that spread over the cell. Without spin or spin–orbit coupling each holds two electrons. HSE06's solid reservoirs have r²SCAN+rVV10's cells, which are scaled to its own minimum unless they hold layers, chains or molecules. In a limit that is rich in one of the host's elements, the monolayer sets the other's, and no further compound is considered. A method in which the monolayer is unstable against its elements has no such limits. Heights count from the bent sheet, and nearest atoms are in Å from the defect's middle, with z along the normal. Moments are Hirshfeld's. A small v is a vacancy.", "notes": ["In HSE06 and r²SCAN+rVV10 neutral H_ad is metastable, since the same atoms are lower as another defect, which is described at the end. No barrier between them was calculated, and no other neutral value is of that form.", "At the charge +2, r²SCAN+rVV10 didn't hold a further hole at the defect.", "At the charge -2, r²SCAN+rVV10 didn't hold a further electron at the defect."], "host_values": {"lattice_constants_Å": {"HSE06": [3.281], "r²SCAN+rVV10": [3.304], "rev-vdW-DF2": [3.304]}, "bonds_in_HSE06_Å": {"Mo–Se": [2.51]}, "band_gap_eV": {"HSE06": 1.98, "screened hybrid": 2.44, "r²SCAN+rVV10": 1.57, "rev-vdW-DF2": 1.49, "r²SCAN+rVV10 with spin–orbit coupling": 1.46, "G₀W₀ from r²SCAN, on HSE06's structure": 2.18}, "valence_band_from_the_vacuum_eV": {"HSE06": -5.72, "screened hybrid": -5.99, "r²SCAN+rVV10": -5.58, "rev-vdW-DF2": -5.53, "r²SCAN+rVV10 with spin–orbit coupling": -5.48}, "static_screening_length_in_r²SCAN+rVV10_Å": 49.5, "carriers_trapped_by_the_perfect_sheet": {"about": "In the same cells and methods, the sheet with no defect was searched for a pair of holes or of electrons that traps itself, from joined atoms and broken bonds, and in HSE06 for a single carrier, from a few distortions. A positive depth means that they are lower trapped than in the band, and a negative one that the state is metastable. No barrier to trapping was calculated, and none of this was checked against a measurement.", "states": [{"carriers": "an electron", "structure_in_HSE06": "No bond is made or broken. The largest moment is 0.53 μB, on Mo.", "transition": "(0/-1)", "below_the_conduction_band_eV": {"HSE06": -0.29, "screened hybrid": -0.07}}]}, "formation_energy_eV_per_formula_unit": {"HSE06": -2.31, "r²SCAN+rVV10": -2.05, "rev-vdW-DF2": -1.85}}, "formation_energy_when_neutral_eV": {"caution": "Some of these results are doubtful; see the notes after them.", "from H₂ gas": {"HSE06": 1.75, "r²SCAN+rVV10": 1.73, "rev-vdW-DF2": 1.76}, "notes_on_the_results": {"caution": ["At the charge 0 the same atoms were 0.5 eV lower as another defect, in HSE06, which isn't counted."]}}, "energy_released_as_the_free_neutral_atom_joins_the_sheet_eV": {"HSE06": 0.52, "r²SCAN+rVV10": 0.61, "rev-vdW-DF2": 0.67}, "charge_with_the_Fermi_level_at_mid_gap": {"HSE06": "+1 or 0", "screened hybrid": "0", "r²SCAN+rVV10": "+1 or 0", "rev-vdW-DF2": "0"}, "charges_stable_within_the_gap": {"HSE06": [1, 0, -1], "screened hybrid": [1, 0, -1]}, "charge_transition_levels": [{"transition": "(+1/0)", "caution": "Some of these results are doubtful; see the notes after them.", "from_the_vacuum_eV": {"HSE06": -4.81, "screened hybrid": -4.87, "r²SCAN+rVV10": -4.88, "rev-vdW-DF2": -4.91, "r²SCAN+rVV10 with spin–orbit coupling": -4.88}, "above_the_valence_band_eV": {"HSE06": 0.91, "screened hybrid": 1.11, "r²SCAN+rVV10": 0.7, "rev-vdW-DF2": 0.63, "r²SCAN+rVV10 with spin–orbit coupling": 0.6}, "below_the_conduction_band_eV": {"HSE06": 1.07, "screened hybrid": 1.32, "r²SCAN+rVV10": 0.87, "rev-vdW-DF2": 0.87, "r²SCAN+rVV10 with spin–orbit coupling": 0.86}, "notes_on_the_results": {"caution": ["At the charge +1 the same atoms were 0.8 eV lower as another defect, in r²SCAN+rVV10's rough search, which isn't counted. At the charge 0 the same atoms were 0.5 eV lower as another defect, in HSE06, which isn't counted."]}}, {"transition": "(0/-1)", "caution": "Some of these results are doubtful; see the notes after them.", "from_the_vacuum_eV": {"HSE06": -3.95, "screened hybrid": -3.99, "r²SCAN+rVV10": -4.05, "rev-vdW-DF2": -4.23, "r²SCAN+rVV10 with spin–orbit coupling": -4.05}, "above_the_valence_band_eV": {"HSE06": 1.77, "screened hybrid": 2.0, "r²SCAN+rVV10": 1.53, "rev-vdW-DF2": 1.3, "r²SCAN+rVV10 with spin–orbit coupling": 1.43}, "below_the_conduction_band_eV": {"HSE06": 0.21, "screened hybrid": 0.44, "r²SCAN+rVV10": 0.04, "rev-vdW-DF2": 0.19, "r²SCAN+rVV10 with spin–orbit coupling": 0.03}, "notes_on_the_results": {"caution": ["At the charge 0 the same atoms were 0.5 eV lower as another defect, in HSE06, which isn't counted."]}}], "agreement_of_the_methods": "HSE06, r²SCAN+rVV10 and rev-vdW-DF2 agree on the sign of the formation energy from the elements, and span 0.03 eV, or 2% of the largest. HSE06, screened hybrid, r²SCAN+rVV10 and rev-vdW-DF2 agree on its charge at mid-gap, though a level lies close to there. From the vacuum, the 4 functionals' (+1/0) levels span 0.10 eV, or 5% of HSE06's gap. From the vacuum, the 4 functionals' (0/-1) levels span 0.28 eV, or 14% of HSE06's gap.", "states": [{"charge": 1, "method": "HSE06", "net_spin_μB": 0, "structure": "One H lies 1.34 Å beyond the sheet's outer plane of atoms, in line with a site of Se along the normal, with 1 Se at 1.47 Å.", "Bader_charges_e": ["H +0.01"], "one_electron_levels_in_the_gap_eV": {"HSE06": [], "r²SCAN+rVV10 with spin–orbit coupling": []}, "charge_correction_eV": 0.76, "nearest_atoms": ["H 0.00 0.00 3.00", "Se 0.00 0.00 1.53", "Mo -1.70 0.99 0.03", "Mo 0.00 -1.97 0.03", "Mo 1.71 0.99 0.03", "Se -1.66 -2.87 1.68", "Se -3.32 0.00 1.67", "Se 1.66 -2.87 1.68", "Se -1.66 2.88 1.68", "Se 1.66 2.88 1.68", "Se 3.32 0.00 1.68"], "next_states_found": [{"higher_by_eV": {"HSE06": 0.02}, "net_spin_μB": 0, "structure": "One H lies 0.15 Å beyond the sheet's outer plane of atoms, bridging two atoms, with 1 Se at 1.72 Å and 1 Mo at 1.79 Å."}]}, {"charge": 0, "method": "HSE06", "net_spin_μB": 1, "structure": "One H lies 1.16 Å beyond the sheet's outer plane of atoms, leaning from its nearest atom, with 1 Se at 1.52 Å.", "largest_moments_μB": ["Mo 0.77", "Se 0.09", "H 0.09"], "Bader_charges_e": ["H -0.07"], "one_electron_levels_in_the_gap_eV": {"HSE06": ["0.31: up, filled, 56% on Mo, 35% on Se, 9% on H", "1.73: down, empty, 56% on Mo, 34% on Se, 9% on H"], "r²SCAN+rVV10 with spin–orbit coupling": ["0.36: filled", "1.23: empty"]}, "nearest_atoms": ["H 0.00 0.00 2.85", "Se -1.00 0.58 1.86", "Se 0.57 -2.24 1.68", "Se 2.23 0.63 1.68", "Mo 0.55 1.58 0.08", "Mo -1.09 -1.26 0.08", "Se -2.76 -2.22 1.69", "Se 0.54 3.50 1.69", "Mo 2.19 -1.27 0.03"], "next_states_found": [{"higher_by_eV": {"HSE06": 0.32}, "net_spin_μB": 1, "structure": "One H lies 1.28 Å beyond the sheet's outer plane of atoms, in line with a site of Se along the normal, with 1 Se at 1.47 Å."}]}, {"charge": -1, "method": "HSE06", "net_spin_μB": 0, "structure": "One H lies 1.17 Å beyond the sheet's outer plane of atoms, leaning from its nearest atom, with 1 Se at 1.58 Å.", "Bader_charges_e": ["H -0.16"], "one_electron_levels_in_the_gap_eV": {"HSE06": ["1.03: filled, 59% on Mo, 32% on Se, 10% on H"], "r²SCAN+rVV10 with spin–orbit coupling": ["0.95 (×2): filled"]}, "charge_correction_eV": 0.72, "nearest_atoms": ["H 0.00 0.00 2.86", "Se -1.09 0.63 1.91", "Se 2.09 0.69 1.69", "Se 0.45 -2.16 1.69", "Mo 0.41 1.62 0.08", "Mo -1.20 -1.16 0.08", "Mo 2.08 -1.20 0.04", "Se 0.40 3.56 1.68", "Se -2.88 -2.13 1.68"]}], "lowest_neutral_shapes_of_the_search": [{"method": "r²SCAN+rVV10, roughly, in the small cell", "above_the_lowest_eV": 0.0, "net_spin_μB": 1, "structure": "One H lies 1.16 Å beyond the sheet's outer plane of atoms, leaning from its nearest atom, with 1 Se at 1.54 Å."}, {"method": "r²SCAN+rVV10, roughly, in the small cell", "above_the_lowest_eV": 0.28, "net_spin_μB": 1, "structure": "One H lies 0.14 Å beyond the sheet's outer plane of atoms, with 1 Se at 1.54 Å and 1 Mo at 2.03 Å. Of the host's atoms, these have drawn apart: Mo–Se from 2.53 to 3.08 Å."}, {"method": "r²SCAN+rVV10, roughly, in the small cell", "above_the_lowest_eV": 0.38, "net_spin_μB": 1, "structure": "One H lies 1.30 Å beyond the sheet's outer plane of atoms, in line with a site of Se along the normal, with 1 Se at 1.48 Å."}, {"method": "r²SCAN+rVV10, roughly, in the small cell", "above_the_lowest_eV": 0.4, "net_spin_μB": 1, "structure": "One H lies 0.12 Å beyond the sheet's outer plane of atoms, in line with a site of Mo along the normal, with 1 Mo at 1.69 Å."}], "the_same_neutral_atoms_as_another_defect": {"lower_by_eV": {"HSE06": 0.46, "r²SCAN+rVV10": 0.46}, "method": "HSE06", "net_spin_μB": 1, "structure": "One H lies in the sheet's middle plane, bridging two atoms, with 2 Mo at 1.84 Å."}, "run_times": ["r²SCAN+rVV10 single point in our DFT code (48 atoms): 16 s on 4 vCPUs (AMD EPYC).", "r²SCAN+rVV10 rough relaxations of the search, up to eight in turn, in our DFT code, 18 runs (49 atoms): 43 to 3,072 s each on 4 vCPUs (AMD EPYC, Intel Xeon).", "relaxations with a learned potential, and not DFT (49 atoms): 11 s on one shared H100.", "relaxations with the learned potential PET-MAD, and not DFT (49 atoms): 110 s on 16 vCPUs (AMD EPYC).", "r²SCAN+rVV10 single point in our DFT code, 5 runs (108 to 109 atoms): 43 to 134 s each on 16 vCPUs (AMD EPYC).", "r²SCAN+rVV10 relaxation in our DFT code, 15 runs (109 atoms): 62 to 540 s each on 16 vCPUs (AMD EPYC, Intel Xeon).", "HSE06 single point in our DFT code (108 atoms): 20 s on one H200.", "HSE06 relaxation in our DFT code, 7 runs (109 atoms): 180 to 1,207 s each on 16 vCPUs (AMD EPYC).", "r²SCAN+rVV10 search for a lower electronic state in our DFT code, 5 runs (109 atoms): 246 to 611 s each on 16 vCPUs (AMD EPYC).", "HSE06 search for a lower electronic state in our DFT code, in which at least one calculation stopped for want of memory (109 atoms): 901 s on 16 vCPUs (AMD EPYC).", "HSE06 search for a lower electronic state in our DFT code (109 atoms): 1,088 s on 60 vCPUs (AMD EPYC).", "HSE06 search for a lower electronic state in our DFT code, 3 runs (109 atoms): 54 to 103 s each on one H200.", "HSE06 search for a lower electronic state in our DFT code (109 atoms): 3,113 s on 32 vCPUs (Intel Xeon).", "screened hybrid single point in our DFT code (108 atoms): 43 s on one H200.", "screened hybrid single point with a search for a lower electronic state in our DFT code, 3 runs (109 atoms): 47 to 128 s each on one H200.", "rev-vdW-DF2 single point in our DFT code (108 atoms): 37 s on 16 vCPUs (AMD EPYC).", "rev-vdW-DF2 relaxation with a search for a lower electronic state in our DFT code, 3 runs (109 atoms): 56 to 211 s each on 16 vCPUs (AMD EPYC).", "r²SCAN+rVV10 spin–orbit single point in our DFT code (108 atoms): 20 s on one H200.", "r²SCAN+rVV10 spin–orbit single point with a search for a lower electronic state in our DFT code, 3 runs (109 atoms): 22 to 49 s each on one H200."]}